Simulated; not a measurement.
{"formula": "CeCuGa3", "space_group": "I4mm", "property": "magnetic moments under pressure", "method": {"name": "r²SCAN, from cells of slightly less and more volume with the shape and atoms relaxed, at 0 K", "program": "dft", "known_error": "In our tests of r²SCAN on three strongly magnetic metals, the net moment's fall with pressure was within 12% of the measured one in two of them, but three times too small in YFe₂, and in 29 crystals whose d ln m/d ln V was 1 or more, another meta-GGA found no magnetic order in half, and typically differed by a factor of two in the rest."}, "notes": ["The remaining notes are on the crystal's structure and ground state.", "r²SCAN leaves the 4f electron of trivalent Ce at the Fermi level, which can make an insulator a metal. A partly filled 4f shell has several states in r²SCAN, and a calculation can end in one that is up to 0.1 eV per atom above the lowest.", "r²SCAN can give a metal moments that are too large, or that the real one lacks, and can choose the wrong order."], "caution": "Some of these results are doubtful; see the notes after them.", "structure": {"cell": {"a": 4.245, "c": 10.329}, "sites": [["Ce", "2a", 0, 0, 0], ["Cu", "2a", 0, 0, 0.3621], ["Ga", "2a", 0, 0, 0.5922], ["Ga", "4b", 0, 0.5, 0.247]], "relaxed_in": "r²SCAN", "starting_structure": "a measured one from the Crystallography Open Database"}, "values": {"log_moment_slope_with_log_volume": null, "hydrostatic_bulk_modulus_GPa": null}, "ground_state": {"method": "r²SCAN", "program": "dft", "energy_above_hull_meV_per_atom": 0, "magnetic_order": "antiferromagnetic", "kind_of_order_is_decided_in_this_method": false}, "notes_on_the_results": {"notes": ["Under pressure the cell's shape doesn't follow smoothly, so the numbers that follow may be far off, and don't count as results. With 2% less and more volume (steps of 0.02 in ln V), and the shape and atoms relaxed, in the same magnetic order, the pressure changes by +1.83 and −1.67 GPa, which is a bulk modulus of 87.6 GPa. Each 1% of volume changes a by 0.36% and c by 0.27%. The integral of the spin density's size, which is 0.21 μB per atom, changes by −1.77% when squeezed and by +1.64% when stretched, so d ln m/d ln V is 0.85.", "Its elastic constants didn't settle whether the structure is mechanically stable, and these results are for it with its symmetry kept.", "The remaining notes are on the crystal's structure and ground state.", "Learned potentials relaxed some other structures of this formula and put them higher, and DFT didn't calculate them, so one may still be lower.", "The magnetic order is undecided, since the lowest states are too close to rank with confidence.", "In its magnetic order, a distortion strains the crystal by up to 0.2% and shifts atoms by up to 0.01 Å, which is averaged out in the structure that is given."]}, "run_times": {"this_property": ["r²SCAN relaxation in a fixed cell, with its SCF unconverged, 9 runs (10 atoms, 480 k-points, spin-polarised): 2.3 to 4.6 min each on 16 vCPUs (AMD EPYC), summing to 35 min.", "r²SCAN relaxation in a fixed cell, 9 runs (10 atoms, 480 k-points, spin-polarised): from 7.8 min (3 steps) to 15 min (5 steps) on 32 vCPUs (AMD EPYC), summing to 94 min.", "Together these used 59 vCPU-hours."]}}